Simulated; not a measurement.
{"material": "amorphous Dy₀.₆Si₀.₄O₁.₂₄N₀.₃₁ on GaN", "family": "amorphous insulators on GaN and silicon carbide", "design": {"channel": "GaN", "host": "Dy", "guest": "Si", "share": 0.4, "nitrogen": 0.2}, "what": "one periodic stack of amorphous Dy₀.₆Si₀.₄O₁.₂₄N₀.₃₁ and GaN(0001), with two interfaces", "formula": "Dy27Ga120H18N135O63Si18", "method": "Quenched from the melt with the learned potential PET-MAD, and partly relaxed in r²SCAN (our DFT code) with the channel's inner planes held. The barriers use this stack's line-up, HSE06 edges for the channel, and dielectric-dependent PBE0 edges for the vibrating glass. The channel is two mirrored halves, whose backs are capped with hydrogen and face each other across a gap.", "check_against_measurements": {"summary": "Barriers for holes were compared with 18 photoemission values from three groups, mostly of simple oxides on GaN. A change of insulator within one group's values was 0.63 eV off, against 1.03 eV for predicting no change, but among the metal oxides alone it was hardly better than predicting no change. Barriers for electrons failed the same check (1.6 eV off, no better than no change), and oxynitrides, the interface's own dipole and the other properties are unchecked.", "properties": {"barrier for holes": {"bar": "missed, with an error in a change of 0.63 eV, where 0.5 was allowed and predicting no change gives 1.03", "least_change_taken_as_resolved": "0.65 eV"}}, "failed": {"barrier for electrons": "an error in a change of 1.63 eV, against a bar of 0.50 and 1.60 for predicting no change"}}, "known_limit": "Against 12 measured cases on GaN and SiC, ten of this method's conduction edges were within about 0.8 eV, as often high as low. MgO's was about 3 eV too low, and that of an oxide of Al and Ti 1.5 eV too high. So a change in the barrier for electrons between insulators was no better than predicting none. Where our DFT code holds a lanthanide's 4f shell in the core, it uses pslibrary's PAW files with an added f projector. That projector was set by agreement with VASP, so a repeat in VASP isn't wholly independent.", "caveats": ["The learned potential treated Dy as Y. DFT has Dy with its 4f shell in the core, so the edges leave out any 4f levels.", "By our own rule, a cell is partly crystallised if its cations' strongest Bragg peak is over half a perfect crystal's. Glassy ones have 0.15 to 0.4 of it, and some lie between.", "The hybrid's gaps of these glasses can miss those of real films by about 2 eV either way. Silica's is 9.9 eV against a measured 8.9 (Afanas'ev and Stesmans, 2000), and MgO's barriers on GaN are 2.3 eV for holes and 0.1 for electrons, against a measured 1.2 and 2.8 (Supardan and colleagues, 2019)."], "quench_ps": 13.8, "partly_crystallised": false, "strongest_bragg_peak_of_the_cations": 0.246, "barriers_ev": {"electrons": 2.306, "holes": -0.111}, "r2scan_gap_at_one_k_point_ev": 1.153, "largest_force_left_ev_angstrom": 0.057, "structure_from_learned_potential": {"lattice_angstrom": [[9.567, 5.524, 0.0], [-9.567, 5.524, 0.0], [0.0, 0.0, 46.978]], "sites_fractional": [["Ga", 0.9987, 0.4985, 0.5993], ["Ga", 0.1595, 0.8361, 0.6002], ["Ga", 0.9864, 0.0035, 0.6002], ["Ga", 0.1632, 0.3314, 0.5959], ["Ga", 0.33, 0.6677, 0.5934], ["Ga", 0.3252, 0.1704, 0.5987], ["Ga", 0.5002, 0.5044, 0.5983], ["Ga", 0.6625, 0.8363, 0.5957], ["Ga", 0.4903, 0.9997, 0.592], ["Ga", 0.6618, 0.3314, 0.5971], ["Ga", 0.8255, 0.6594, 0.598], ["Ga", 0.8168, 0.1601, 0.5968], ["N", 0.16, 0.6684, 0.585], ["N", 0.3201, 0.0004, 0.5836], ["N", 0.1566, 0.1632, 0.5835], ["N", 0.3318, 0.4993, 0.5831], ["N", 0.4958, 0.8348, 0.5813], ["N", 0.4962, 0.3361, 0.5848], ["N", 0.6653, 0.6678, 0.5835], ["N", 0.8258, 0.0008, 0.5828], ["N", 0.6588, 0.1674, 0.5812], ["N", 0.833, 0.4968, 0.5843], ["N", 0.9914, 0.8333, 0.5866], ["N", 0.9915, 0.3296, 0.5852], ["Ga", 0.1648, 0.6673, 0.5423], ["Ga", 0.33, 0.0, 0.5419], ["Ga", 0.1651, 0.1655, 0.5423], ["Ga", 0.3339, 0.4993, 0.5416], ["Ga", 0.5005, 0.8337, 0.5405], ["Ga", 0.4993, 0.3335, 0.5426], ["Ga", 0.6667, 0.6665, 0.542], ["Ga", 0.8333, 0.0003, 0.5418], ["Ga", 0.6667, 0.1675, 0.5407], ["Ga", 0.8336, 0.4994, 0.5424], ["Ga", 0.9989, 0.8339, 0.5435], ["Ga", 0.9986, 0.3329, 0.5425], ["N", 0.0, 0.5, 0.5283], ["N", 0.1667, 0.8333, 0.5283], ["N", 0.0, 0.0, 0.5283], ["N", 0.1667, 0.3333, 0.5283], ["N", 0.3333, 0.6667, 0.5283], ["N", 0.3333, 0.1667, 0.5283], ["N", 0.5, 0.5, 0.5283], ["N", 0.6667, 0.8333, 0.5283], ["N", 0.5, 0.0, 0.5283], ["N", 0.6667, 0.3333, 0.5283], ["N", 0.8333, 0.6667, 0.5283], ["N", 0.8333, 0.1667, 0.5283], ["Ga", 0.0, 0.5, 0.4867], ["Ga", 0.1667, 0.8333, 0.4867], ["Ga", 0.0, 0.0, 0.4867], ["Ga", 0.1667, 0.3333, 0.4867], ["Ga", 0.3333, 0.6667, 0.4867], ["Ga", 0.3333, 0.1667, 0.4867], ["Ga", 0.5, 0.5, 0.4867], ["Ga", 0.6667, 0.8333, 0.4867], ["Ga", 0.5, 0.0, 0.4867], ["Ga", 0.6667, 0.3333, 0.4867], ["Ga", 0.8333, 0.6667, 0.4867], ["Ga", 0.8333, 0.1667, 0.4867], ["N", 0.1667, 0.6667, 0.4731], ["N", 0.3333, 1.0, 0.4731], ["N", 0.1667, 0.1667, 0.4731], ["N", 0.3333, 0.5, 0.4731], ["N", 0.5, 0.8333, 0.4731], ["N", 0.5, 0.3333, 0.4731], ["N", 0.6667, 0.6667, 0.4731], ["N", 0.8333, 1.0, 0.4731], ["N", 0.6667, 0.1667, 0.4731], ["N", 0.8333, 0.5, 0.4731], ["N", 0.0, 0.8333, 0.4731], ["N", 1.0, 0.3333, 0.4731], ["Ga", 0.1667, 0.6667, 0.4314], ["Ga", 0.3333, 1.0, 0.4314], ["Ga", 0.1667, 0.1667, 0.4314], ["Ga", 0.3333, 0.5, 0.4314], ["Ga", 0.5, 0.8333, 0.4314], ["Ga", 0.5, 0.3333, 0.4314], ["Ga", 0.6667, 0.6667, 0.4314], ["Ga", 0.8333, 1.0, 0.4314], ["Ga", 0.6667, 0.1667, 0.4314], ["Ga", 0.8333, 0.5, 0.4314], ["Ga", 0.0, 0.8333, 0.4314], ["Ga", 1.0, 0.3333, 0.4314], ["N", 0.0, 0.5, 0.4178], ["N", 0.1667, 0.8333, 0.4178], ["N", 0.0, 0.0, 0.4178], ["N", 0.1667, 0.3333, 0.4178], ["N", 0.3333, 0.6667, 0.4178], ["N", 0.3333, 0.1667, 0.4178], ["N", 0.5, 0.5, 0.4178], ["N", 0.6667, 0.8333, 0.4178], ["N", 0.5, 0.0, 0.4178], ["N", 0.6667, 0.3333, 0.4178], ["N", 0.8333, 0.6667, 0.4178], ["N", 0.8333, 0.1667, 0.4178], ["Ga", 0.0, 0.5, 0.3761], ["Ga", 0.1667, 0.8333, 0.3761], ["Ga", 0.0, 0.0, 0.3761], ["Ga", 0.1667, 0.3333, 0.3761], ["Ga", 0.3333, 0.6667, 0.3761], ["Ga", 0.3333, 0.1667, 0.3761], ["Ga", 0.5, 0.5, 0.3761], ["Ga", 0.6667, 0.8333, 0.3761], ["Ga", 0.5, 0.0, 0.3761], ["Ga", 0.6667, 0.3333, 0.3761], ["Ga", 0.8333, 0.6667, 0.3761], ["Ga", 0.8333, 0.1667, 0.3761], ["N", 0.1667, 0.6667, 0.3625], ["N", 0.3333, 1.0, 0.3625], ["N", 0.1667, 0.1667, 0.3625], ["N", 0.3333, 0.5, 0.3625], ["N", 0.5, 0.8333, 0.3625], ["N", 0.5, 0.3333, 0.3625], ["N", 0.6667, 0.6667, 0.3625], ["N", 0.8333, 1.0, 0.3625], ["N", 0.6667, 0.1667, 0.3625], ["N", 0.8333, 0.5, 0.3625], ["N", 0.0, 0.8333, 0.3625], ["N", 1.0, 0.3333, 0.3625], ["H", 0.3333, 1.0, 0.3408], ["H", 0.1667, 0.1667, 0.3408], ["H", 0.3333, 0.5, 0.3408], ["H", 0.5, 0.8333, 0.3408], ["H", 0.6667, 0.6667, 0.3408], ["H", 0.6667, 0.1667, 0.3408], ["H", 0.8333, 0.5, 0.3408], ["H", 0.0, 0.8333, 0.3408], ["H", 1.0, 0.3333, 0.3408], ["Ga", 0.0067, 0.4983, 0.9966], ["Ga", 0.1719, 0.8349, 0.0003], ["Ga", 0.0055, 0.0002, 0.0023], ["Ga", 0.1744, 0.3362, 0.0014], ["Ga", 0.3399, 0.6658, 0.0027], ["Ga", 0.3338, 0.162, 0.9978], ["Ga", 0.5049, 0.5007, 0.0009], ["Ga", 0.6766, 0.8345, 0.9985], ["Ga", 0.5051, 0.0014, 0.9979], ["Ga", 0.6718, 0.3329, 0.0084], ["Ga", 0.84, 0.6679, 0.0003], ["Ga", 0.8403, 0.1689, 1.0], ["N", 0.1695, 0.665, 0.013], ["N", 0.3391, 0.0011, 0.0137], ["N", 0.1725, 0.1682, 0.0134], ["N", 0.3394, 0.4996, 0.0156], ["N", 0.5098, 0.8355, 0.0128], ["N", 0.5019, 0.3309, 0.0131], ["N", 0.6724, 0.6674, 0.0131], ["N", 0.8371, 0.0005, 0.0138], ["N", 0.6721, 0.1662, 0.0144], ["N", 0.8403, 0.5015, 0.0129], ["N", 0.0044, 0.8317, 0.0148], ["N", 0.0064, 0.3354, 0.0135], ["Ga", 0.1665, 0.6664, 0.0549], ["Ga", 0.3342, 0.0002, 0.0549], ["Ga", 0.1678, 0.1671, 0.0553], ["Ga", 0.3336, 0.4998, 0.0563], ["Ga", 0.502, 0.8343, 0.0549], ["Ga", 0.4978, 0.3324, 0.0559], ["Ga", 0.6675, 0.6676, 0.0551], ["Ga", 0.8333, 0.9997, 0.0553], ["Ga", 0.6669, 0.1639, 0.0562], ["Ga", 0.8369, 0.5027, 0.0559], ["Ga", 0.0011, 0.8332, 0.0558], ["Ga", 0.0008, 0.3341, 0.055], ["N", 0.0, 0.5, 0.0689], ["N", 0.1667, 0.8333, 0.0689], ["N", 0.0, 0.0, 0.0689], ["N", 0.1667, 0.3333, 0.0689], ["N", 0.3333, 0.6667, 0.0689], ["N", 0.3333, 0.1667, 0.0689], ["N", 0.5, 0.5, 0.0689], ["N", 0.6667, 0.8333, 0.0689], ["N", 0.5, 0.0, 0.0689], ["N", 0.6667, 0.3333, 0.0689], ["N", 0.8333, 0.6667, 0.0689], ["N", 0.8333, 0.1667, 0.0689], ["Ga", 0.0, 0.5, 0.1106], ["Ga", 0.1667, 0.8333, 0.1106], ["Ga", 0.0, 0.0, 0.1106], ["Ga", 0.1667, 0.3333, 0.1106], ["Ga", 0.3333, 0.6667, 0.1106], ["Ga", 0.3333, 0.1667, 0.1106], ["Ga", 0.5, 0.5, 0.1106], ["Ga", 0.6667, 0.8333, 0.1106], ["Ga", 0.5, 0.0, 0.1106], ["Ga", 0.6667, 0.3333, 0.1106], ["Ga", 0.8333, 0.6667, 0.1106], ["Ga", 0.8333, 0.1667, 0.1106], ["N", 0.1667, 0.6667, 0.1242], ["N", 0.3333, 1.0, 0.1242], ["N", 0.1667, 0.1667, 0.1242], ["N", 0.3333, 0.5, 0.1242], ["N", 0.5, 0.8333, 0.1242], ["N", 0.5, 0.3333, 0.1242], ["N", 0.6667, 0.6667, 0.1242], ["N", 0.8333, 1.0, 0.1242], ["N", 0.6667, 0.1667, 0.1242], ["N", 0.8333, 0.5, 0.1242], ["N", 0.0, 0.8333, 0.1242], ["N", 1.0, 0.3333, 0.1242], ["Ga", 0.1667, 0.6667, 0.1659], ["Ga", 0.3333, 1.0, 0.1659], ["Ga", 0.1667, 0.1667, 0.1659], ["Ga", 0.3333, 0.5, 0.1659], ["Ga", 0.5, 0.8333, 0.1659], ["Ga", 0.5, 0.3333, 0.1659], ["Ga", 0.6667, 0.6667, 0.1659], ["Ga", 0.8333, 1.0, 0.1659], ["Ga", 0.6667, 0.1667, 0.1659], ["Ga", 0.8333, 0.5, 0.1659], ["Ga", 0.0, 0.8333, 0.1659], ["Ga", 1.0, 0.3333, 0.1659], ["N", 0.0, 0.5, 0.1795], ["N", 0.1667, 0.8333, 0.1795], ["N", 0.0, 0.0, 0.1795], ["N", 0.1667, 0.3333, 0.1795], ["N", 0.3333, 0.6667, 0.1795], ["N", 0.3333, 0.1667, 0.1795], ["N", 0.5, 0.5, 0.1795], ["N", 0.6667, 0.8333, 0.1795], ["N", 0.5, 0.0, 0.1795], ["N", 0.6667, 0.3333, 0.1795], ["N", 0.8333, 0.6667, 0.1795], ["N", 0.8333, 0.1667, 0.1795], ["Ga", 0.0, 0.5, 0.2211], ["Ga", 0.1667, 0.8333, 0.2211], ["Ga", 0.0, 0.0, 0.2211], ["Ga", 0.1667, 0.3333, 0.2211], ["Ga", 0.3333, 0.6667, 0.2211], ["Ga", 0.3333, 0.1667, 0.2211], ["Ga", 0.5, 0.5, 0.2211], ["Ga", 0.6667, 0.8333, 0.2211], ["Ga", 0.5, 0.0, 0.2211], ["Ga", 0.6667, 0.3333, 0.2211], ["Ga", 0.8333, 0.6667, 0.2211], ["Ga", 0.8333, 0.1667, 0.2211], ["N", 0.1667, 0.6667, 0.2348], ["N", 0.3333, 1.0, 0.2348], ["N", 0.1667, 0.1667, 0.2348], ["N", 0.3333, 0.5, 0.2348], ["N", 0.5, 0.8333, 0.2348], ["N", 0.5, 0.3333, 0.2348], ["N", 0.6667, 0.6667, 0.2348], ["N", 0.8333, 1.0, 0.2348], ["N", 0.6667, 0.1667, 0.2348], ["N", 0.8333, 0.5, 0.2348], ["N", 0.0, 0.8333, 0.2348], ["N", 1.0, 0.3333, 0.2348], ["H", 0.3333, 1.0, 0.2565], ["H", 0.1667, 0.1667, 0.2565], ["H", 0.3333, 0.5, 0.2565], ["H", 0.5, 0.8333, 0.2565], ["H", 0.6667, 0.6667, 0.2565], ["H", 0.6667, 0.1667, 0.2565], ["H", 0.8333, 0.5, 0.2565], ["H", 0.0, 0.8333, 0.2565], ["H", 1.0, 0.3333, 0.2565], ["Dy", 0.0186, 0.3062, 0.9325], ["Dy", 0.5343, 0.0546, 0.759], ["O", 0.0866, 0.6778, 0.7513], ["O", 0.5801, 0.4246, 0.6803], ["O", 0.8517, 0.6873, 0.9604], ["O", 0.1739, 0.434, 0.6844], ["N", 0.2845, 0.3744, 0.8192], ["O", 0.9121, 0.0106, 0.7436], ["O", 0.5056, 0.8598, 0.907], ["N", 0.6759, 0.2102, 0.7923], ["Dy", 0.233, 0.6634, 0.7841], ["Dy", 0.8635, 0.9241, 0.8768], ["O", 0.037, 0.8607, 0.7916], ["O", 0.3534, 0.6468, 0.9634], ["O", 0.3968, 0.4679, 0.716], ["O", 0.9257, 0.4375, 0.7737], ["O", 0.9037, 0.1948, 0.7735], ["O", 0.2054, 0.3686, 0.9616], ["O", 0.7966, 0.5918, 0.6364], ["Si", 0.6057, 0.2709, 0.8171], ["O", 0.1766, 0.3607, 0.6351], ["Dy", 0.8939, 0.6196, 0.7989], ["O", 0.9416, 0.8545, 0.917], ["O", 0.0117, 0.4297, 0.9003], ["O", 0.4196, 0.662, 0.7521], ["O", 0.7489, 0.1199, 0.6345], ["Si", 0.9406, 0.5302, 0.7439], ["O", 0.4793, 0.0172, 0.6311], ["O", 0.617, 0.2116, 0.8491], ["Si", 0.5751, 0.8004, 0.7436], ["Dy", 0.8369, 0.3286, 0.8699], ["O", 0.7731, 0.6702, 0.6835], ["O", 0.1973, 0.7207, 0.6891], ["N", 0.4379, 0.4155, 0.7682], ["O", 0.6771, 0.1783, 0.9051], ["O", 0.9951, 0.4817, 0.9581], ["Dy", 0.1445, 0.0207, 0.6638], ["N", 0.8154, 0.7411, 0.8278], ["Si", 0.0809, 0.3975, 0.6554], ["Si", 0.3592, 0.5363, 0.832], ["N", 0.1797, 0.4415, 0.7489], ["O", 0.8178, 0.5678, 0.7498], ["O", 0.7596, 0.9969, 0.6821], ["O", 0.1556, 0.8389, 0.6413], ["Si", 0.4578, 0.1442, 0.7048], ["O", 0.924, 0.3062, 0.8236], ["O", 0.4595, 0.7025, 0.6785], ["Dy", 0.5211, 0.1814, 0.9353], ["N", 0.5348, 0.8922, 0.72], ["O", 0.8995, 0.0988, 0.905], ["N", 0.5229, 0.5466, 0.6404], ["Dy", 0.2509, 0.9976, 0.8179], ["N", 0.0566, 0.0076, 0.8424], ["O", 0.6441, 0.9024, 0.8566], ["Si", 0.6221, 0.1452, 0.6461], ["O", 0.6986, 0.7118, 0.8902], ["Si", 0.9097, 0.0947, 0.6633], ["Dy", 0.4929, 0.6783, 0.8861], ["Dy", 0.2867, 0.6162, 0.711], ["O", 0.8483, 0.1738, 0.9615], ["O", 0.086, 0.6447, 0.8168], ["Dy", 0.8484, 0.8688, 0.7067], ["O", 0.4847, 0.4942, 0.9622], ["O", 0.4, 0.6655, 0.8093], ["O", 0.1594, 0.7496, 0.9071], ["Dy", 0.9937, 0.2693, 0.7225], ["Si", 0.8493, 0.2867, 0.7923], ["N", 0.9643, 0.0201, 0.6395], ["Si", 0.3531, 0.3003, 0.7955], ["Si", 0.6702, 0.5575, 0.6593], ["O", 0.731, 0.8461, 0.9576], ["O", 0.0308, 0.5014, 0.6412], ["O", 0.3706, 0.0329, 0.9087], ["O", 0.3595, 0.6839, 0.6323], ["N", 0.646, 0.9156, 0.7716], ["Dy", 0.3694, 0.8513, 0.6636], ["Dy", 0.6379, 0.8025, 0.8168], ["O", 0.0431, 0.8568, 0.7022], ["Si", 0.8261, 0.0163, 0.7711], ["Dy", 0.6028, 0.477, 0.7293], ["Dy", 0.1592, 0.9044, 0.7467], ["O", 0.6362, 0.8242, 0.6345], ["O", 0.5573, 0.2544, 0.7286], ["Dy", 0.508, 0.006, 0.8719], ["O", 0.9408, 0.2578, 0.667], ["N", 0.4375, 0.2212, 0.8107], ["Dy", 0.1737, 0.9796, 0.9307], ["O", 0.6497, 0.2953, 0.6359], ["O", 0.0041, 0.9755, 0.9633], ["Si", 0.3442, 0.4694, 0.7496], ["N", 0.8796, 0.5446, 0.8766], ["O", 0.3307, 0.1543, 0.9587], ["N", 0.5635, 0.0956, 0.6816], ["O", 0.7578, 0.1528, 0.7249], ["Dy", 0.3393, 0.8121, 0.9369], ["O", 0.3089, 0.8886, 0.8498], ["O", 0.3155, 0.9032, 0.779], ["Si", 0.6571, 0.0346, 0.7025], ["Dy", 0.0638, 0.1985, 0.8156], ["Si", 0.9482, 0.8977, 0.8163], ["Dy", 0.1436, 0.6664, 0.8623], ["Dy", 0.9937, 0.6591, 0.6738], ["O", 0.9512, 0.471, 0.7136], ["Dy", 0.3545, 0.3622, 0.6696], ["O", 0.3601, 0.0048, 0.7242], ["O", 0.6676, 0.7286, 0.7344], ["O", 0.3409, 0.1705, 0.6897], ["Si", 0.8709, 0.8362, 0.9484], ["Si", 0.5003, 0.6886, 0.6464], ["O", 0.2031, 0.1544, 0.7867], ["Dy", 0.7029, 0.0171, 0.9313], ["O", 0.7119, 0.4419, 0.8198], ["O", 0.3494, 0.5199, 0.9166], ["N", 0.5209, 0.0102, 0.9586], ["O", 0.1782, 0.8381, 0.9613], ["Dy", 0.7081, 0.5686, 0.8584], ["O", 0.5172, 0.5875, 0.8449], ["O", 0.0188, 0.1067, 0.6906], ["N", 0.8687, 0.9816, 0.8028], ["Dy", 0.9591, 0.5948, 0.9216], ["O", 0.3008, 0.1899, 0.6366], ["O", 0.2827, 0.5731, 0.8582], ["Si", 0.3539, 0.5061, 0.95]]}, "structure_after_r2scan": {"lattice_angstrom": [[9.567, 5.524, 0.0], [-9.567, 5.524, 0.0], [0.0, 0.0, 46.978]], "sites_fractional": [["Ga", 0.9987, 0.4987, 0.5991], ["Ga", 0.1564, 0.8357, 0.5995], ["Ga", 0.9865, 0.0025, 0.6003], ["Ga", 0.1641, 0.3322, 0.5957], ["Ga", 0.3298, 0.6685, 0.5951], ["Ga", 0.3259, 0.1719, 0.5987], ["Ga", 0.4993, 0.5042, 0.5983], ["Ga", 0.6612, 0.8366, 0.5974], ["Ga", 0.488, 0.9981, 0.5943], ["Ga", 0.6603, 0.3313, 0.5967], ["Ga", 0.8248, 0.6589, 0.5975], ["Ga", 0.8143, 0.1604, 0.5969], ["N", 0.1604, 0.6688, 0.585], ["N", 0.3203, 0.0008, 0.584], ["N", 0.1566, 0.1635, 0.5834], ["N", 0.3321, 0.5013, 0.5831], ["N", 0.4954, 0.8355, 0.5822], ["N", 0.4957, 0.3371, 0.5842], ["N", 0.6645, 0.6691, 0.5838], ["N", 0.8243, 0.0004, 0.5834], ["N", 0.6545, 0.1654, 0.5813], ["N", 0.8327, 0.496, 0.5839], ["N", 0.9891, 0.8327, 0.5855], ["N", 0.991, 0.3294, 0.5852], ["Ga", 0.1653, 0.6674, 0.5426], ["Ga", 0.3306, 0.0003, 0.5424], ["Ga", 0.165, 0.1654, 0.5424], ["Ga", 0.3341, 0.5001, 0.5418], ["Ga", 0.5005, 0.8341, 0.5414], ["Ga", 0.4991, 0.3338, 0.5425], ["Ga", 0.6665, 0.6671, 0.5423], ["Ga", 0.8328, 0.9999, 0.5423], ["Ga", 0.6655, 0.1667, 0.541], ["Ga", 0.8336, 0.4993, 0.5423], ["Ga", 0.9984, 0.8339, 0.5433], ["Ga", 0.9983, 0.3327, 0.5427], ["N", 0.0, 0.5, 0.5283], ["N", 0.1667, 0.8333, 0.5283], ["N", 0.0, 0.0, 0.5283], ["N", 0.1667, 0.3333, 0.5283], ["N", 0.3333, 0.6667, 0.5283], ["N", 0.3333, 0.1667, 0.5283], ["N", 0.5, 0.5, 0.5283], ["N", 0.6667, 0.8333, 0.5283], ["N", 0.5, 0.0, 0.5283], ["N", 0.6667, 0.3333, 0.5283], ["N", 0.8333, 0.6667, 0.5283], ["N", 0.8333, 0.1667, 0.5283], ["Ga", 0.0, 0.5, 0.4867], ["Ga", 0.1667, 0.8333, 0.4867], ["Ga", 0.0, 0.0, 0.4867], ["Ga", 0.1667, 0.3333, 0.4867], ["Ga", 0.3333, 0.6667, 0.4867], ["Ga", 0.3333, 0.1667, 0.4867], ["Ga", 0.5, 0.5, 0.4867], ["Ga", 0.6667, 0.8333, 0.4867], ["Ga", 0.5, 0.0, 0.4867], ["Ga", 0.6667, 0.3333, 0.4867], ["Ga", 0.8333, 0.6667, 0.4867], ["Ga", 0.8333, 0.1667, 0.4867], ["N", 0.1667, 0.6667, 0.4731], ["N", 0.3333, 1.0, 0.4731], ["N", 0.1667, 0.1667, 0.4731], ["N", 0.3333, 0.5, 0.4731], ["N", 0.5, 0.8333, 0.4731], ["N", 0.5, 0.3333, 0.4731], ["N", 0.6667, 0.6667, 0.4731], ["N", 0.8333, 1.0, 0.4731], ["N", 0.6667, 0.1667, 0.4731], ["N", 0.8333, 0.5, 0.4731], ["N", 0.0, 0.8333, 0.4731], ["N", 1.0, 0.3333, 0.4731], ["Ga", 0.1667, 0.6667, 0.4314], ["Ga", 0.3333, 1.0, 0.4314], ["Ga", 0.1667, 0.1667, 0.4314], ["Ga", 0.3333, 0.5, 0.4314], ["Ga", 0.5, 0.8333, 0.4314], ["Ga", 0.5, 0.3333, 0.4314], ["Ga", 0.6667, 0.6667, 0.4314], ["Ga", 0.8333, 1.0, 0.4314], ["Ga", 0.6667, 0.1667, 0.4314], ["Ga", 0.8333, 0.5, 0.4314], ["Ga", 0.0, 0.8333, 0.4314], ["Ga", 1.0, 0.3333, 0.4314], ["N", 0.0, 0.5, 0.4178], ["N", 0.1667, 0.8333, 0.4178], ["N", 0.0, 0.0, 0.4178], ["N", 0.1667, 0.3333, 0.4178], ["N", 0.3333, 0.6667, 0.4178], ["N", 0.3333, 0.1667, 0.4178], ["N", 0.5, 0.5, 0.4178], ["N", 0.6667, 0.8333, 0.4178], ["N", 0.5, 0.0, 0.4178], ["N", 0.6667, 0.3333, 0.4178], ["N", 0.8333, 0.6667, 0.4178], ["N", 0.8333, 0.1667, 0.4178], ["Ga", 0.0, 0.5, 0.3761], ["Ga", 0.1667, 0.8333, 0.3761], ["Ga", 0.0, 0.0, 0.3761], ["Ga", 0.1667, 0.3333, 0.3761], ["Ga", 0.3333, 0.6667, 0.3761], ["Ga", 0.3333, 0.1667, 0.3761], ["Ga", 0.5, 0.5, 0.3761], ["Ga", 0.6667, 0.8333, 0.3761], ["Ga", 0.5, 0.0, 0.3761], ["Ga", 0.6667, 0.3333, 0.3761], ["Ga", 0.8333, 0.6667, 0.3761], ["Ga", 0.8333, 0.1667, 0.3761], ["N", 0.1667, 0.6667, 0.3625], ["N", 0.3333, 1.0, 0.3625], ["N", 0.1667, 0.1667, 0.3625], ["N", 0.3333, 0.5, 0.3625], ["N", 0.5, 0.8333, 0.3625], ["N", 0.5, 0.3333, 0.3625], ["N", 0.6667, 0.6667, 0.3625], ["N", 0.8333, 1.0, 0.3625], ["N", 0.6667, 0.1667, 0.3625], ["N", 0.8333, 0.5, 0.3625], ["N", 0.0, 0.8333, 0.3625], ["N", 1.0, 0.3333, 0.3625], ["H", 0.3333, 1.0, 0.3408], ["H", 0.1667, 0.1667, 0.3408], ["H", 0.3333, 0.5, 0.3408], ["H", 0.5, 0.8333, 0.3408], ["H", 0.6667, 0.6667, 0.3408], ["H", 0.6667, 0.1667, 0.3408], ["H", 0.8333, 0.5, 0.3408], ["H", 0.0, 0.8333, 0.3408], ["H", 1.0, 0.3333, 0.3408], ["Ga", 0.0071, 0.4974, 0.9962], ["Ga", 0.1731, 0.8344, 0.9997], ["Ga", 0.0066, 0.9999, 0.0016], ["Ga", 0.1757, 0.3365, 0.0009], ["Ga", 0.3405, 0.6659, 0.0023], ["Ga", 0.3348, 0.1613, 0.9969], ["Ga", 0.506, 0.5013, 0.0008], ["Ga", 0.6781, 0.8345, 0.9979], ["Ga", 0.5063, 0.0009, 0.9971], ["Ga", 0.6727, 0.3329, 0.008], ["Ga", 0.8413, 0.668, 0.9998], ["Ga", 0.8414, 0.1683, 0.9994], ["N", 0.1704, 0.6645, 0.0129], ["N", 0.3403, 0.001, 0.0134], ["N", 0.1737, 0.1682, 0.013], ["N", 0.3402, 0.4998, 0.0155], ["N", 0.5108, 0.8349, 0.0126], ["N", 0.5026, 0.3309, 0.0129], ["N", 0.674, 0.6677, 0.013], ["N", 0.8385, 0.0001, 0.0136], ["N", 0.6737, 0.1664, 0.014], ["N", 0.8412, 0.5016, 0.0128], ["N", 0.0059, 0.8319, 0.0145], ["N", 0.0075, 0.3348, 0.0134], ["Ga", 0.1665, 0.6664, 0.0546], ["Ga", 0.3343, 0.0002, 0.0545], ["Ga", 0.1679, 0.167, 0.0549], ["Ga", 0.3335, 0.4999, 0.0561], ["Ga", 0.5023, 0.8343, 0.0545], ["Ga", 0.4976, 0.3323, 0.0555], ["Ga", 0.6678, 0.6679, 0.0548], ["Ga", 0.8335, 0.9997, 0.055], ["Ga", 0.667, 0.1638, 0.0558], ["Ga", 0.8371, 0.5028, 0.0556], ["Ga", 0.0013, 0.8333, 0.0554], ["Ga", 0.001, 0.334, 0.0547], ["N", 0.0, 0.5, 0.0689], ["N", 0.1667, 0.8333, 0.0689], ["N", 0.0, 0.0, 0.0689], ["N", 0.1667, 0.3333, 0.0689], ["N", 0.3333, 0.6667, 0.0689], ["N", 0.3333, 0.1667, 0.0689], ["N", 0.5, 0.5, 0.0689], ["N", 0.6667, 0.8333, 0.0689], ["N", 0.5, 0.0, 0.0689], ["N", 0.6667, 0.3333, 0.0689], ["N", 0.8333, 0.6667, 0.0689], ["N", 0.8333, 0.1667, 0.0689], ["Ga", 0.0, 0.5, 0.1106], ["Ga", 0.1667, 0.8333, 0.1106], ["Ga", 0.0, 0.0, 0.1106], ["Ga", 0.1667, 0.3333, 0.1106], ["Ga", 0.3333, 0.6667, 0.1106], ["Ga", 0.3333, 0.1667, 0.1106], ["Ga", 0.5, 0.5, 0.1106], ["Ga", 0.6667, 0.8333, 0.1106], ["Ga", 0.5, 0.0, 0.1106], ["Ga", 0.6667, 0.3333, 0.1106], ["Ga", 0.8333, 0.6667, 0.1106], ["Ga", 0.8333, 0.1667, 0.1106], ["N", 0.1667, 0.6667, 0.1242], ["N", 0.3333, 1.0, 0.1242], ["N", 0.1667, 0.1667, 0.1242], ["N", 0.3333, 0.5, 0.1242], ["N", 0.5, 0.8333, 0.1242], ["N", 0.5, 0.3333, 0.1242], ["N", 0.6667, 0.6667, 0.1242], ["N", 0.8333, 1.0, 0.1242], ["N", 0.6667, 0.1667, 0.1242], ["N", 0.8333, 0.5, 0.1242], ["N", 0.0, 0.8333, 0.1242], ["N", 1.0, 0.3333, 0.1242], ["Ga", 0.1667, 0.6667, 0.1659], ["Ga", 0.3333, 1.0, 0.1659], ["Ga", 0.1667, 0.1667, 0.1659], ["Ga", 0.3333, 0.5, 0.1659], ["Ga", 0.5, 0.8333, 0.1659], ["Ga", 0.5, 0.3333, 0.1659], ["Ga", 0.6667, 0.6667, 0.1659], ["Ga", 0.8333, 1.0, 0.1659], ["Ga", 0.6667, 0.1667, 0.1659], ["Ga", 0.8333, 0.5, 0.1659], ["Ga", 0.0, 0.8333, 0.1659], ["Ga", 1.0, 0.3333, 0.1659], ["N", 0.0, 0.5, 0.1795], ["N", 0.1667, 0.8333, 0.1795], ["N", 0.0, 0.0, 0.1795], ["N", 0.1667, 0.3333, 0.1795], ["N", 0.3333, 0.6667, 0.1795], ["N", 0.3333, 0.1667, 0.1795], ["N", 0.5, 0.5, 0.1795], ["N", 0.6667, 0.8333, 0.1795], ["N", 0.5, 0.0, 0.1795], ["N", 0.6667, 0.3333, 0.1795], ["N", 0.8333, 0.6667, 0.1795], ["N", 0.8333, 0.1667, 0.1795], ["Ga", 0.0, 0.5, 0.2211], ["Ga", 0.1667, 0.8333, 0.2211], ["Ga", 0.0, 0.0, 0.2211], ["Ga", 0.1667, 0.3333, 0.2211], ["Ga", 0.3333, 0.6667, 0.2211], ["Ga", 0.3333, 0.1667, 0.2211], ["Ga", 0.5, 0.5, 0.2211], ["Ga", 0.6667, 0.8333, 0.2211], ["Ga", 0.5, 0.0, 0.2211], ["Ga", 0.6667, 0.3333, 0.2211], ["Ga", 0.8333, 0.6667, 0.2211], ["Ga", 0.8333, 0.1667, 0.2211], ["N", 0.1667, 0.6667, 0.2348], ["N", 0.3333, 1.0, 0.2348], ["N", 0.1667, 0.1667, 0.2348], ["N", 0.3333, 0.5, 0.2348], ["N", 0.5, 0.8333, 0.2348], ["N", 0.5, 0.3333, 0.2348], ["N", 0.6667, 0.6667, 0.2348], ["N", 0.8333, 1.0, 0.2348], ["N", 0.6667, 0.1667, 0.2348], ["N", 0.8333, 0.5, 0.2348], ["N", 0.0, 0.8333, 0.2348], ["N", 1.0, 0.3333, 0.2348], ["H", 0.3333, 1.0, 0.2565], ["H", 0.1667, 0.1667, 0.2565], ["H", 0.3333, 0.5, 0.2565], ["H", 0.5, 0.8333, 0.2565], ["H", 0.6667, 0.6667, 0.2565], ["H", 0.6667, 0.1667, 0.2565], ["H", 0.8333, 0.5, 0.2565], ["H", 0.0, 0.8333, 0.2565], ["H", 1.0, 0.3333, 0.2565], ["Dy", 0.0214, 0.3025, 0.9322], ["Dy", 0.5384, 0.0555, 0.7591], ["O", 0.1004, 0.6721, 0.7491], ["O", 0.5854, 0.4307, 0.6813], ["O", 0.8541, 0.6857, 0.9601], ["O", 0.1714, 0.4248, 0.6841], ["N", 0.2896, 0.3689, 0.8198], ["O", 0.9127, 0.013, 0.7421], ["O", 0.5118, 0.8596, 0.906], ["N", 0.6825, 0.2069, 0.7925], ["Dy", 0.2416, 0.6644, 0.7839], ["Dy", 0.8685, 0.9208, 0.8753], ["O", 0.0388, 0.8559, 0.7898], ["O", 0.3534, 0.6476, 0.9631], ["O", 0.3929, 0.4568, 0.7167], ["O", 0.933, 0.4366, 0.7748], ["O", 0.9092, 0.1914, 0.774], ["O", 0.2084, 0.3696, 0.9613], ["O", 0.7959, 0.5865, 0.6351], ["Si", 0.6105, 0.2683, 0.8167], ["O", 0.1855, 0.3689, 0.6343], ["Dy", 0.898, 0.6157, 0.7979], ["O", 0.944, 0.8546, 0.9164], ["O", 0.0131, 0.429, 0.901], ["O", 0.4195, 0.664, 0.749], ["O", 0.7371, 0.1178, 0.6331], ["Si", 0.9518, 0.5223, 0.7439], ["O", 0.4699, 0.0086, 0.6339], ["O", 0.6232, 0.212, 0.849], ["Si", 0.5765, 0.8004, 0.7408], ["Dy", 0.8432, 0.3272, 0.8693], ["O", 0.7838, 0.6753, 0.6814], ["O", 0.2037, 0.728, 0.688], ["N", 0.4495, 0.4238, 0.7692], ["O", 0.6814, 0.1769, 0.9048], ["O", 0.9924, 0.4756, 0.9579], ["Dy", 0.156, 0.0242, 0.6636], ["N", 0.8192, 0.7371, 0.827], ["Si", 0.0852, 0.3996, 0.6545], ["Si", 0.3643, 0.5326, 0.8312], ["N", 0.1842, 0.4365, 0.7518], ["O", 0.8297, 0.5626, 0.7478], ["O", 0.7765, 0.0104, 0.6824], ["O", 0.1308, 0.8365, 0.6394], ["Si", 0.4653, 0.1483, 0.7048], ["O", 0.9309, 0.3037, 0.8241], ["O", 0.453, 0.6823, 0.6803], ["Dy", 0.5243, 0.178, 0.9345], ["N", 0.5477, 0.8994, 0.7165], ["O", 0.9045, 0.0979, 0.904], ["N", 0.5243, 0.5431, 0.6401], ["Dy", 0.2547, 0.9952, 0.8161], ["N", 0.0599, 0.0036, 0.8407], ["O", 0.6484, 0.8979, 0.8556], ["Si", 0.6168, 0.146, 0.646], ["O", 0.7038, 0.7095, 0.8893], ["Si", 0.9274, 0.1009, 0.6637], ["Dy", 0.4991, 0.678, 0.885], ["Dy", 0.2547, 0.5955, 0.7124], ["O", 0.8516, 0.1688, 0.9611], ["O", 0.0931, 0.6488, 0.816], ["Dy", 0.8523, 0.8691, 0.7052], ["O", 0.4877, 0.4992, 0.9622], ["O", 0.4063, 0.658, 0.8075], ["O", 0.1628, 0.7525, 0.9063], ["Dy", 0.0037, 0.2587, 0.7254], ["Si", 0.8559, 0.2842, 0.7928], ["N", 0.9702, 0.0177, 0.6398], ["Si", 0.3611, 0.3012, 0.7953], ["Si", 0.6736, 0.5574, 0.6588], ["O", 0.7343, 0.8454, 0.9572], ["O", 0.0351, 0.5051, 0.6408], ["O", 0.3752, 0.0267, 0.9086], ["O", 0.3594, 0.6833, 0.6338], ["N", 0.6459, 0.9128, 0.7696], ["Dy", 0.4051, 0.8577, 0.6715], ["Dy", 0.6421, 0.7971, 0.8154], ["O", 0.0481, 0.8602, 0.7019], ["Si", 0.8257, 0.0123, 0.7701], ["Dy", 0.6064, 0.4768, 0.7297], ["Dy", 0.1634, 0.8969, 0.7444], ["O", 0.6317, 0.8203, 0.6364], ["O", 0.5584, 0.2533, 0.7299], ["Dy", 0.5151, 0.0049, 0.8706], ["O", 0.9434, 0.2559, 0.6624], ["N", 0.4424, 0.2164, 0.8095], ["Dy", 0.1757, 0.9734, 0.9299], ["O", 0.6369, 0.2924, 0.6351], ["O", 0.0077, 0.9731, 0.9628], ["Si", 0.3507, 0.4708, 0.7501], ["N", 0.8878, 0.5441, 0.875], ["O", 0.3334, 0.1515, 0.958], ["N", 0.5798, 0.1115, 0.6824], ["O", 0.7692, 0.162, 0.7263], ["Dy", 0.3443, 0.8119, 0.9354], ["O", 0.3165, 0.89, 0.8487], ["O", 0.3216, 0.9012, 0.7776], ["Si", 0.6753, 0.0509, 0.7025], ["Dy", 0.0698, 0.194, 0.8141], ["Si", 0.9514, 0.8927, 0.8149], ["Dy", 0.151, 0.6699, 0.8609], ["Dy", 0.0018, 0.6736, 0.67], ["O", 0.9754, 0.4573, 0.7156], ["Dy", 0.3567, 0.3654, 0.6707], ["O", 0.3658, 0.0008, 0.7219], ["O", 0.6701, 0.7282, 0.7323], ["O", 0.3506, 0.1758, 0.6896], ["Si", 0.8736, 0.8343, 0.9479], ["Si", 0.4958, 0.68, 0.6475], ["O", 0.2109, 0.1566, 0.7855], ["Dy", 0.7083, 0.0157, 0.9299], ["O", 0.7152, 0.4397, 0.8188], ["O", 0.3535, 0.5222, 0.9162], ["N", 0.5255, 0.0084, 0.958], ["O", 0.1824, 0.8354, 0.9609], ["Dy", 0.7134, 0.5657, 0.8573], ["O", 0.5226, 0.5855, 0.8442], ["O", 0.0377, 0.1187, 0.6903], ["N", 0.8702, 0.9735, 0.8011], ["Dy", 0.9642, 0.5907, 0.9202], ["O", 0.3046, 0.1948, 0.6365], ["O", 0.2905, 0.5769, 0.8569], ["Si", 0.3562, 0.5083, 0.9497]]}, "definitions": "The barrier for holes is the channel's valence edge less the insulator's, and that for electrons is the insulator's conduction edge less the channel's. By our own rule, the glass's valence edge passes over one filled level for every 20 anions, which in oxides usually puts it 0.2 to 0.7 eV under the highest, and with nitrogen can put it further. Its conduction edge passes over up to as many empty levels that are spread over fewer than ten atoms.", "run_times": ["r²SCAN and HSE06 on the channel's crystal in our DFT code (4 atoms): 11 s on 16 vCPUs (Intel Xeon).", "melt, quench and vibrations of the glass with PET-MAD, 6 runs (107 atoms): 843 to 2,946 s each on 4 vCPUs (AMD EPYC, Intel Xeon).", "r²SCAN relaxation of the glass in our DFT code, 6 runs (107 atoms): 117 to 665 s each on 16 vCPUs (AMD EPYC, Intel Xeon).", "levels of the glass in our DFT code, once with HSE06 and twice with dielectric-dependent PBE0, 6 runs (107 atoms): 347 to 951 s each on 16 vCPUs (Intel Xeon).", "melt and quench of the insulator on the channel with PET-MAD, 10 runs (291 atoms): 682 to 3,640 s each on 16 vCPUs (AMD EPYC, Intel Xeon).", "r²SCAN relaxation of the stack in our DFT code, 10 runs (381 atoms): 353 to 1,238 s each on 16 vCPUs (AMD EPYC, Intel Xeon)."]}